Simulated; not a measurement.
{"material": "amorphous InGaZnO₄", "defect": "F in place of O", "method": "These results are calculated by density functional theory, in the hybrid HSE06 unless a key names another functional. The film is modelled by 6 periodic cells, with no surface, which were chosen from 8 for a low energy and a wide gap. First the learned potential PET-MAD-S 1.6 quenched them from the melt at about 60 K/ps, with springs to keep hot anions from pairing. r²SCAN then aged each by keeping whichever of over 100 local disturbances lowered it, and r²SCAN+rVV10 relaxed it to zero stress. Plain r²SCAN then relaxed its atoms once more. Each site is a random O atom of a cell. The film only relaxes about the defect, and isn't melted or annealed with it, so an impurity that was there during growth may be bonded otherwise. Our plane-wave PAW DFT code relaxed each charge at fixed volume and spin, first in r²SCAN (500 eV) from distorted starts and from the neighbouring charges' structures, and then in HSE06 (450 eV) from the best of those, at the k-point (¼, ¼, ¼), with Γ too for the band edges. Spin–orbit coupling and zero-point motion are left out. Charged cells have Kumagai and Oba's correction, and vertical levels that of Gake et al., both in our own code, with the film's dielectric constants from perturbation theory in r²SCAN, at Γ in one to three of its cells.", "known_error": "In our tests, mostly on vacancies, H and main-group guests in oxides and nitrides, a site's thermodynamic level in HSE06 moved by 0.05 eV in VASP at the same structures (root mean square), by 0.2 in a cell four times as large, and by 0.2 with 60% more starts, which moved a mean of six sites by 0.1. Most hardly moved, and a few by 1 eV or more. Those starts moved HSE06's vertical levels by 0.4 eV, and formation energies in both HSE06 and r²SCAN by 0.2, apart from two sites in Si₃N₄. Where we compared them, HSE06's gaps of such cells lay from about 1.5 eV under measured ones (SiO₂ and AlN) to about 1 over (Nb₂O₅), so whether a level near an edge is in a real film's gap isn't settled.", "check_against_measurements": "In HSE06, eleven vertical levels in amorphous oxides were 0.9 eV from measured absorption, photoemission and detrapping energies (root mean square), which misses our bar of 0.6, though an absorption also has the attraction that these leave out. The error in a change was 1.2 eV, against 2.1 for predicting none. HSE06's thermodynamic levels in two silicate glasses failed against redox potentials in melts: under 80% of pairs were in order, and changes were worse than predicting none. A melt compensates each charge and these cells don't, and the errors follow the defect's charge, by about 1 eV for each unit.", "definitions": "A level is the Fermi level at which two relaxed charges are equal in energy, whatever barrier lies between them. A vertical level keeps the atoms of its first charge, and has no attraction between electron and hole. Each method's edges are its own highest filled and lowest empty levels of the same cell with nothing added. They can be tail states, and they and the film's own traps can lie on the miscoordinated atoms that a fast quench leaves. U is the level at which a charge gains an electron less that at which it loses one. It is given only at sites where every carrier is on or beside the defect, so its mean needn't be the difference of the mean levels. A carrier counts as spread if under about half of it lies in a sphere of 15 atoms' volume. So small a cell can't hold a shallow, hydrogen-like state. A state with no unpaired electron is spin-restricted. Each method has its own state of each charge, which is the lowest that it found, except that one with a spread carrier has to be 0.7 eV lower to count, and one with a carrier trapped elsewhere 0.5 eV. Charges that weren't tried can be lower, as the film itself can trap further carriers. A bond is any contact within 0.45 Å of the covalent radii's sum that no third atom bridges at over 80°. Formation energies have the Fermi level at the method's own valence edge, and exchange atoms with F₂ molecules and O₂ molecules. They leave out what the glass itself gained, where undoing the defect shows a gain. An atom's spin or share is that in its Voronoi cell.", "charges_tried": ["+1", "0", "−1"], "site": "4 of 6", "place_angstrom": [4.17, 8.82, 1.79], "bonds_of_the_O_that_was_there_in_r2scan": "Ga at 1.85, Ga at 1.93, Zn at 2.12, In at 2.21 Å", "the_host_cells_atoms_by_number_of_bonds_in_r2scan": {"Ga": {"4": 9, "5": 5, "6": 1}, "In": {"5": 5, "6": 10}, "O": {"3": 24, "4": 36}, "Zn": {"4": 11, "5": 4}}, "structure_before_relaxing_made_from_the_r2scan_host": {"lattice_angstrom": [[10.903, -0.011, -0.027], [-0.012, 10.698, -0.102], [-0.027, -0.1, 10.955]], "positions_angstrom": {"Ga1": [5.69, 5.49, 4.15], "Ga2": [9.83, 1.01, 4.79], "Ga3": [9.52, 4.23, 11.1], "Ga4": [4.11, -0.54, 3.29], "Ga5": [3.78, 9.61, 0.17], "Ga6": [2.34, 6.7, 9.95], "Ga7": [9.78, 8.36, 5.24], "Ga8": [8.16, 7.44, -0.08], "Ga9": [10.02, 4.22, 5.88], "Ga10": [1.46, 1.82, 6.13], "Ga11": [1.55, 4.39, 7.52], "Ga12": [-0.01, 6.71, 0.47], "Ga13": [7.14, 2.9, 5.71], "Ga14": [5.01, 8.21, 5.47], "Ga15": [5.27, 1.11, 8.09], "In16": [8.59, 1.51, 8.51], "In17": [2.72, 9.09, 8.07], "In18": [6.26, 4.55, 12.26], "In19": [7.21, 10.22, 10.59], "In20": [3.75, 6.66, 1.92], "In21": [1.58, 0.93, 1.96], "In22": [7.14, 10.53, 5.3], "In23": [9.68, 1.56, 0.81], "In24": [7.26, 4.57, 8.95], "In25": [11.16, 9.44, 10.3], "In26": [0.88, 8.36, 2.6], "In27": [9.12, 5.59, 3.28], "In28": [4.13, 5.8, 7.1], "In29": [4.2, 4.17, -1.23], "In30": [3.87, 2.98, 3.33], "O31": [9.85, 7.59, 10.16], "O32": [3.21, 2.49, 10.66], "O33": [10.76, 5.06, 7.33], "O34": [8.02, 0.63, 1.49], "O35": [9.54, 3.87, 1.92], "O36": [7.96, 1.67, 4.49], "O37": [6.08, 3.6, 10.45], "O38": [9.01, 0.54, 6.68], "O39": [3.69, 0.23, 8.37], "O40": [5.23, 7.38, 3.78], "O41": [9.3, 10.7, 9.89], "O42": [10.69, 9.85, 1.39], "O43": [1.63, 2.57, 7.81], "O44": [3.7, 7.79, 6.78], "O45": [4.45, 4.93, 2.85], "O46": [3.91, 9.66, 4.97], "O47": [2.21, 10.51, 0.02], "O48": [7.72, 8.63, 1.25], "O49": [5.56, 3.63, 4.93], "O50": [2.52, 4.99, 6.0], "O51": [9.61, 8.48, 7.1], "O52": [2.04, 9.99, 3.12], "O53": [8.32, 4.37, 5.25], "O54": [5.74, 2.71, 2.07], "O55": [2.07, 6.73, 3.03], "O56": [0.3, 5.04, -0.19], "O57": [-0.04, 4.95, 4.36], "O58": [3.71, 8.11, 9.82], "O59": [3.05, 5.4, 11.16], "O60": [10.59, 1.43, 3.07], "O61": [8.25, 6.23, 7.98], "O62": [0.65, 8.06, 4.85], "O63": [8.11, 5.48, 10.88], "O64": [6.79, 0.59, 8.94], "O65": [1.24, 7.59, 8.7], "O66": [5.65, 6.68, 0.85], "O67": [0.68, 2.01, 0.3], "O68": [3.73, 1.06, 2.41], "O69": [1.96, 3.17, 2.44], "O70": [5.79, 6.15, 5.9], "O71": [6.55, 8.85, 6.33], "O72": [7.79, 3.18, 7.49], "O73": [5.41, 5.67, 8.77], "O74": [10.7, 2.55, 5.58], "O75": [2.7, 5.26, 8.66], "O76": [1.02, 10.36, 8.58], "O77": [4.71, 2.93, 8.02], "O78": [8.9, 2.84, 10.13], "O79": [7.13, 5.43, 2.98], "O80": [0.73, 0.15, 5.84], "O81": [7.06, 8.27, 9.62], "O82": [9.15, 9.87, 4.26], "O83": [2.93, 2.13, 5.09], "O84": [6.08, 10.27, 3.39], "O85": [8.66, 7.05, 4.75], "O86": [10.09, 7.01, 2.05], "O87": [5.94, 1.32, 6.31], "O88": [1.47, 7.77, 0.44], "O89": [5.23, 10.69, 0.02], "Zn90": [7.69, 8.19, 7.76], "Zn91": [10.29, 6.86, 8.16], "Zn92": [1.55, 6.1, 4.72], "Zn93": [0.2, 3.35, 3.21], "Zn94": [1.78, 3.77, 0.58], "Zn95": [10.51, 10.23, 7.29], "Zn96": [5.43, 7.18, 9.97], "Zn97": [4.33, 2.7, 6.2], "Zn98": [8.96, 9.74, 2.29], "Zn99": [1.98, 9.57, 5.04], "Zn100": [7.74, 6.07, 6.13], "Zn101": [6.83, 1.35, 2.84], "Zn102": [2.18, 1.23, 9.48], "Zn103": [4.72, 1.74, 0.7], "Zn104": [6.16, 8.3, 2.34], "F105": [4.17, 8.82, 1.79]}}, "gap_in_hse06_ev": 2.78, "gap_in_r2scan_ev": 1.63, "levels": [{"charges": "+1/0", "above_valence_edge_in_hse06_ev": 3.24, "below_conduction_edge_in_hse06_ev": -0.46, "notes_on_hse06": ["Here it lies above the conduction edge, so charge 0 is at best metastable.", "Here a carrier lies mainly on the film's atoms beyond the defect's first neighbours at charge 0, in a trap that the film has anyway or that the defect made."]}, {"charges": "0/−1", "above_valence_edge_in_hse06_ev": 3.3, "below_conduction_edge_in_hse06_ev": -0.51, "notes_on_hse06": ["Here it lies above the conduction edge, so charge −1 is at best metastable.", "Here a carrier lies mainly on the film's atoms beyond the defect's first neighbours at charge 0 and −1, in a trap that the film has anyway or that the defect made."]}], "states_in_hse06": [{"charge": "+1", "unpaired_electrons": 0, "lowest_of_the_charges_tried_at_fermi_levels": "throughout the gap", "formation_energy_in_hse06_ev": -3.31, "formation_energy_in_r2scan_ev": -2.47, "correction_included_in_hse06_ev": 0.12, "bonds_of_the_added_F": "Ga at 1.97, In at 2.31 Å", "unpaired_electrons_tried_in_either_method": [0], "starts": {"HSE06": 1, "r²SCAN": 6}, "largest_force_ev_per_angstrom": 0.039, "relaxed_positions_of_atoms_that_moved_over_0.15_angstrom": {"Ga5": [3.86, 9.96, -0.53], "In17": [2.62, 8.99, 7.96], "O39": [3.93, -0.13, 8.7], "O77": [4.59, 2.74, 8.1], "O89": [5.32, 10.69, 0.21], "Zn102": [1.87, 1.37, 9.63]}}, {"charge": "0", "unpaired_electrons": 1, "carriers": "some trapped elsewhere in the film", "formation_energy_in_hse06_ev": -0.07, "bonds_of_the_added_F": "Ga at 1.96, In at 2.27 Å", "shortest_new_or_shortened_unbridged_contacts_between_the_films_cations": ["In17–Zn99 at 2.81 Å"], "atoms_with_most_spin": [{"atom": "In17", "spin": 0.27, "from_the_added_atom_angstrom": 5.3, "bonds": "O at 2.10, O at 2.19, O at 2.19, O at 2.26, O at 2.48, Zn at 2.81 Å"}, {"atom": "Zn99", "spin": 0.13, "from_the_added_atom_angstrom": 4.0, "bonds": "O at 1.98, O at 1.98, O at 1.98, O at 2.05, In at 2.81 Å"}], "unpaired_electrons_tried_in_either_method": [1], "starts": {"HSE06": 4, "r²SCAN": 11}, "largest_force_ev_per_angstrom": 0.02, "relaxed_positions_of_atoms_that_moved_over_0.15_angstrom": {"Ga5": [3.83, 9.96, -0.6], "In17": [2.54, 9.07, 7.77], "O39": [3.88, -0.09, 8.68], "O77": [4.58, 2.78, 8.06], "O80": [0.62, 0.21, 5.75], "O89": [5.28, 10.65, 0.21], "Zn102": [1.83, 1.38, 9.63]}}, {"charge": "−1", "unpaired_electrons": 0, "carriers": "some trapped elsewhere in the film", "formation_energy_in_hse06_ev": 3.23, "formation_energy_in_r2scan_ev": 2.21, "correction_included_in_hse06_ev": 0.24, "bonds_of_the_added_F": "Ga at 1.95, Zn at 2.23, In at 2.26 Å", "shortest_new_or_shortened_unbridged_contacts_between_the_films_cations": ["In17–Zn99 at 2.57 Å"], "trapped_pairs": [{"what": "a pair of electrons", "mainly_on": [{"atom": "In17", "share": 0.26, "from_the_added_atom_angstrom": 5.5, "bonds": "O at 2.16, O at 2.26, O at 2.27, O at 2.45, Zn at 2.57 Å"}, {"atom": "Zn99", "share": 0.14, "from_the_added_atom_angstrom": 4.0, "bonds": "O at 2.00, O at 2.03, O at 2.06, O at 2.09, In at 2.57 Å"}]}], "other_minima": [{"uncorrected_energy_over_this_in_hse06_ev": 0.6, "unpaired_electrons": 2, "carriers": "some away from the defect"}], "unpaired_electrons_tried_in_either_method": [0, 2], "starts": {"HSE06": 2, "r²SCAN": 18}, "largest_force_ev_per_angstrom": 0.016, "relaxed_positions_of_atoms_that_moved_over_0.15_angstrom": {"Ga5": [3.8, 9.94, -0.63], "In17": [2.46, 9.13, 7.57], "O39": [3.83, -0.07, 8.69], "O44": [4.0, 7.78, 6.9], "O62": [0.55, 8.05, 4.69], "O70": [5.84, 5.97, 5.89], "O71": [6.67, 8.79, 6.26], "O74": [10.69, 2.64, 5.44], "O76": [0.82, 10.58, 8.66], "O77": [4.56, 2.79, 8.05], "O80": [0.53, 0.27, 5.67], "O89": [5.25, 10.62, 0.21], "Zn102": [1.81, 1.38, 9.63], "Zn104": [6.26, 8.31, 2.45]}}]}